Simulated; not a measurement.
{"formula": "C10H40Mn2N10S6Sn2", "space_group": "P-1", "property": "refractive index and optical absorption", "method": {"name": "r²SCAN+rVV10 by independent particles, moved to HSE06's gap, without excitons, local fields, phonons or spin–orbit coupling", "program": "dft", "known_error": "We have no test on magnets, and in our tests on 54 other crystals with direct gaps over 1.2 eV, it missed the refractive index measured below the gap by 3% on average."}, "notes": ["In a magnet one shift for all transitions is crude, and those within an ion's own shell, which colour many such crystals, are missing. Local fields would lower the index and the absorption most for light polarised perpendicular to its chains.", "The onsets share the error of HSE06's gap. In our tests on eight chalcogenides of divalent manganese, HSE06 missed the measured gap by 0.3 eV on average, and was about 1 eV too narrow in the one oxide.", "Coordinates of k are in the reciprocal axes of the conventional cell.", "The remaining notes are on the crystal's structure and ground state.", "Without a U, the gap in r²SCAN+rVV10 of a compound with moments on an open d shell can be several times too narrow.", "r²SCAN+rVV10 can choose the wrong magnetic order, or give one to a crystal that really has none."], "structure": {"cell": {"a": 8.962, "b": 9.592, "c": 10.294, "alpha": 115.36, "beta": 94.87, "gamma": 109.19}, "sites": [["N", "2i", 0.0423, 0.336, 0.3612], ["N", "2i", 0.1074, 0.6401, 0.2772], ["N", "2i", 0.2562, 0.218, 0.2011], ["N", "2i", 0.2802, 0.4096, 0.011], ["N", "2i", 0.388, 0.6099, 0.384], ["H", "2i", -0.0094, 0.608, 0.2885], ["H", "2i", 0.0284, 0.1531, 0.4327], ["H", "2i", 0.0354, 0.9261, 0.7622], ["H", "2i", 0.0755, 0.6739, 0.6519], ["H", "2i", 0.105, 0.429, 0.4683], ["H", "2i", 0.1106, 0.6783, 0.198], ["H", "2i", 0.1903, 0.7535, 0.5089], ["H", "2i", 0.2045, 0.1024, 0.1075], ["H", "2i", 0.2403, 0.0804, 0.3198], ["H", "2i", 0.2302, 0.9013, 0.4436], ["H", "2i", 0.2262, 0.4454, 0.9467], ["H", "2i", 0.2589, 0.2864, 0.9437], ["H", "2i", 0.3147, 0.303, 0.4302], ["H", "2i", 0.3793, 0.2615, 0.2108], ["H", "2i", 0.3798, 0.5979, 0.4776], ["H", "2i", 0.4382, 0.8068, 0.3318], ["H", "2i", 0.4819, 0.8775, 0.526], ["H", "2i", 0.4804, 0.6431, 0.1294], ["H", "2i", 0.4923, 0.597, 0.3605], ["H", "2i", 0.4881, 0.5264, 0.8645], ["Mn", "2i", 0.1537, 0.403, 0.193], ["Sn", "2i", 0.3334, 0.8153, 0.9225], ["C", "2i", 0.0544, 0.179, 0.3411], ["C", "2i", 0.2257, 0.1931, 0.3293], ["C", "2i", 0.2265, 0.7769, 0.419], ["C", "2i", 0.3963, 0.7781, 0.4179], ["C", "2i", 0.4583, 0.5102, 0.0627], ["S", "2i", 0.1045, 0.7817, 0.021], ["S", "2i", 0.3032, 0.5759, 0.7014], ["S", "2i", 0.4114, 0.0633, 0.8825]], "relaxed_in": "r²SCAN+rVV10", "starting_structure": "a measured one from the Crystallography Open Database"}, "values": {"refractive_index_at_long_wavelengths": 1.79, "electronic_permittivity": 3.19, "refractive_index_at_589_nm": 1.83, "refractive_index_at_589_nm_by_polarisation": {"at 25° from b": 1.78, "at 43° from c": 1.83, "at 46° from a": 1.87}, "birefringence_at_long_wavelengths": 0.077, "birefringence_at_589_nm": 0.093, "abbe_number": 24, "onset_of_direct_absorption_at_1_per_μm_eV": 3.22, "onset_above_band_gap_eV": 0.02, "onset_of_direct_absorption_at_10_per_μm_eV": 4.89, "direct_absorption_at_589_nm_per_μm": 0, "efficiency_of_an_ideal_solar_cell_0.5_μm_thick_by_direct_absorption_percent": 1.5}, "ground_state": {"method": "r²SCAN+rVV10", "program": "dft", "energy_above_hull_meV_per_atom": 64, "magnetic_order": "antiferromagnetic"}, "notes_on_the_results": {"notes": ["Every transition is moved up by 1.32 eV, which makes the least direct gap 3.21 eV, as in HSE06. That is also its band gap, to within 0.02 eV.", "The transition across r²SCAN+rVV10's least direct gap, at a point near k = (0.13, −0.5, 0.25), is weak: its Kane energy 2|p|²/m is 0.03 eV, as a mean over polarisations. That is summed over the 2 transitions within about 0.03 eV of the lowest. The first transition at that point whose mean Kane energy is 1 eV or more lies 2.58 eV higher.", "The polarisations' onsets lie close together: their spread, from where one reaches 1 per μm to where all do, is 0.07 eV.", "Up to 10 eV, the mean ε₂, smoothed by 0.1 eV, has 7 peaks, of which the lowest in energy and the most prominent are 0.36 at 3.3 eV, 2.9 at 6.7 eV, 4.8 at 7.5 eV and 3.8 at 8.5 eV."]}, "run_times": {"this_property": ["HSE06 single point with band energies (70 atoms, 12 k-points, bands at 7 k-points, spin-polarised): 2.6 min on 32 vCPUs (Intel Xeon).", "r²SCAN+rVV10 single point with independent-particle optics, 2 runs (70 atoms, 64 k-points, spin-polarised): 5.4 min (1 k-point for the optics, 102 empty bands) and 80 min (183 empty bands, k·p interpolation between the k-points) on 16 vCPUs (AMD EPYC).", "Together these used 24 vCPU-hours."]}}